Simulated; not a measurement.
{"formula": "SrMoO4", "space_group": "P2_1/c", "property": "point defect", "of": {"defect": "La on Sr's site"}, "method": {"name": "HSE06 supercell at one k-point, with the atoms held where r²SCAN left them after a search in PBEsol, and corrected for its size", "program": "VASP 6.6.1, with our DFT code for the band gap and the permittivities, and pydefect 0.10.1 for the correction"}, "notes": ["Charges from +1 to −3 were calculated, in a supercell of 72 atoms whose images lie 10.3 Å apart. There, at one mean-value k-point, away from Γ, VASP relaxed 24 defect structures with PBEsol, and then, with r²SCAN, the best at each charge that the defect held. A relaxation stops, often at its first step in the second functional, once it is predicted to gain under 4 meV more in the first or 8 meV in the second, and that gain is counted. One that runs out of steps may have up to 50 meV left. The size correction (after Kumagai and Oba) uses a static permittivity of 7.6 to 11.5 by axis.", "VASP then ran HSE06 on five of the defect's structures and on the perfect cell, with the atoms held. Those are the states that were stable in r²SCAN or might become so, with any other spin that lay lowest in PBEsol but that neither of the two could hold, and the hybrid hasn't tested any other charge. The valence-band top is the perfect cell's highest level, moved by r²SCAN's step from its k-point to the true top, and the gap of 5.7 eV is HSE06's by our DFT code.", "The remaining notes are on the crystal's structure and ground state.", "In a wide-gap oxide of Ti, V, Nb, Ta, Mo or W, the gap in r²SCAN is typically 0 to 15% below the measured edge of absorption, by our tests."], "caution": "Some of these results are doubtful; see the notes after them.", "values": {"stable_charges": null, "transition_levels": null}, "structure": {"cell": {"a": 7.088, "b": 7.521, "c": 8.726, "beta": 126.66}, "sites": [["Sr", "4e", 0.1727, 0.1522, 0.2731], ["Mo", "4e", 0.3152, 0.6653, 0.1965], ["O", "4e", 0.1239, 0.6498, 0.6116], ["O", "4e", 0.1845, 0.0025, 0.7486], ["O", "4e", 0.3373, 0.6043, 0.0128], ["O", "4e", 0.392, 0.2188, 0.113]], "relaxed_in": "r²SCAN", "starting_structure": "a guess, made by putting other elements into another crystal's structure, and relaxing or resizing it with learned potentials"}, "ground_state": {"method": "r²SCAN", "program": "our DFT code", "energy_above_hull_meV_per_atom": 53, "magnetic_order": "none"}, "notes_on_the_results": {"notes": ["Its levels in HSE06 aren't settled, since not every run finished soundly.", "Counting from the valence-band top, the study from r²SCAN's energies, in the same gap, has (+1/0) at 4.81 eV; (0/−2) at 5.51 eV. Not all of that study's levels are settled.", "These further numbers aren't settled. By HSE06's own states, at +1 and 0, (+1/0) lies 0.99 eV below the conduction-band bottom.", "The remaining notes are on the crystal's structure and ground state.", "The crystal lies 53 meV per atom above another structure of this formula, one from the Materials Project in space group I4_1/a."], "on_the_method": {"known_error": "Twenty donors' levels were 0.13 eV from measured ones on average, but the eight deeper than 0.1 eV were 0.3 off and the worst 1.2."}}, "run_times": {"this_property": ["Our DFT code, r²SCAN single point (24 atoms, 30 k-points): 12 s on 4 vCPUs (AMD EPYC).", "Our DFT code, HSE06 single point with band energies (24 atoms, 20 k-points, bands at 5 k-points): 2.6 min on 16 vCPUs (AMD EPYC).", "Our DFT code, r²SCAN single point with band energies (24 atoms, 48 k-points, bands at 4 k-points): 15 s on 4 vCPUs (AMD EPYC).", "Our DFT code, r²SCAN DFPT Γ-point phonons, permittivity and Born charges with their ground state (24 atoms, 30 k-points, further k-points of its own for the field's response): 71 s on 16 vCPUs (AMD EPYC).", "pydefect, finite-size charge corrections, 28 runs: 2 to 3 s each on 4 vCPUs, summing to 63 s.", "Its runs, timed or not, include those on the perfect crystal, and the semilocal search for the defect's structures."]}}